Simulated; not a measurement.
{"formula": "Gd3NbO7", "space_group": "P-1", "property": "surface energy and band edges", "of": {"face": "(-1 1 2)", "termination": "O, with O at 0.26 Å and O at 0.36 Å beneath it as cut"}, "method": {"name": "r²SCAN on a slab, with HSE06 for the band edges that are marked so", "program": "dft", "known_error": "Magnets with a gap are untested, and on ten faces of other crystals ionisation energies were on average 0.8 eV too low in r²SCAN and 0.4 eV off in HSE06, and up to 1.7 and 1.1 too low."}, "notes": ["The slab was started in the crystal's magnetic order, and no other was tried at the face.", "The band edges are the crystal's own, and leave out the face's states in the gap.", "The moments are sizes, for each element's outermost atoms, however deep those lie. Each is within a sphere whose radius is about 0.4 of its atom's shortest bond, so a change in that bond at the face changes the value by that alone.", "The cut breaks 12.3 Gd–O (2.30 to 2.61 Å) and 2.1 Nb–O (1.97 Å) bonds per nm², for the two new faces together.", "The slab's atoms weren't shaken in DFT, so any distortion that orders the orbitals at the face may have been missed. In our tests with a U on six faces whose ions have a choice of orbitals, shaking lowered two surface energies, by 12 and 23%.", "The slab is bare and stoichiometric. A learned potential (PET-OMat, with Tb for Gd) chose its cut and starting positions, from which r²SCAN relaxed it, with its middle held. A reconstruction may have been missed.", "The remaining notes are on the crystal's structure and ground state.", "In a wide-gap oxide of Ti, V, Nb, Ta, Mo or W, the gap in r²SCAN is typically 0 to 15% below the measured edge of absorption, by our tests.", "r²SCAN can choose the wrong magnetic order, or give one to a crystal that really has none."], "caution": "Some of these results are doubtful; see the notes after them.", "values": {"surface_energy_J_per_m2": 0.86, "ionisation_energy_eV": 6.29, "electron_affinity_eV": 3.13, "ionisation_energy_hse06_eV": 7.12, "electron_affinity_hse06_eV": 2.81, "gap_at_face_eV": 2.98, "filled_surface_states_above_valence_top_eV": 0.18, "tensile_surface_stress_averaged_over_directions_N_per_m": 2.6, "outer_atoms_move_out_from_slab_middle_A": {"O": -0.18}, "moment_within_spheres_of_topmost_atoms_μB": {"Gd": 6.83}, "their_moment_within_spheres_in_the_crystal_μB": {"Gd": 6.84}}, "structure": {"cell": {"a": 6.41, "b": 6.522, "c": 7.625, "alpha": 73.17, "beta": 89.82, "gamma": 82.61}, "sites": [["Gd", "2i", 0.2613, 0.4645, 0.383], ["Gd", "2i", 0.2609, 0.4597, 0.8898], ["Gd", "2i", 0.4537, 0.9931, 0.7502], ["Nb", "1a", 0, 0, 0], ["Nb", "1b", 0, 0, 0.5], ["O", "2i", 0.0767, 0.6727, 0.1015], ["O", "2i", 0.0788, 0.6796, 0.5567], ["O", "2i", 0.0811, 0.9644, 0.7598], ["O", "2i", 0.2879, 0.0689, 0.0158], ["O", "2i", 0.2889, 0.0699, 0.4504], ["O", "2i", 0.4421, 0.3496, 0.6645], ["O", "2i", 0.4575, 0.3623, 0.1587]], "relaxed_in": "r²SCAN", "starting_structure": "a calculated one from the Alexandria database", "slab": {"atoms": 132, "thickness_A": 18.6, "surface_cell": {"a": 9.71, "b": 10.13, "gamma": 82.3}}}, "ground_state": {"method": "r²SCAN", "program": "dft", "energy_above_hull_meV_per_atom": 0, "magnetic_order": "ferrimagnetic", "kind_of_order_is_decided_in_this_method": false}, "notes_on_the_results": {"notes": ["Relaxing moves O atoms by up to 1.5 Å, so the values are of a face that has rearranged, and may no longer end as it was cut.", "The remaining notes are on the crystal's structure and ground state.", "The magnetic order is undecided, since the lowest states are too close to rank with confidence. Its opposed Gd moments are equal, as in an antiferromagnet, and it counts as ferrimagnetic only because no symmetry relates their sites.", "The gap depends on the order: in r²SCAN and on the same k-points, another state, with a net moment of 7.0 μB per formula unit, has a gap that is 0.06 eV narrower."]}, "run_times": {"this_property": ["The learned potential PET-OMat, first guess at the structure, which DFT may not use (22 atoms): 10 s on 4 vCPUs (Intel Xeon).", "The learned potential PET-OMat, screening and relaxations of candidate slabs, 4 runs: from 2.7 min (at most 96 atoms, 1 face) to 8.1 min (at most 96 atoms, 15 faces) on 16 vCPUs (AMD EPYC), summing to 21 min.", "r²SCAN relaxation in a fixed cell, 6 runs (spin-polarised, cell with vacuum): from 64 s (44 atoms, 9 k-points, 6 steps) to 6.7 min (132 atoms, 6 k-points, 7 steps) on 16 vCPUs (AMD EPYC), summing to 24 min.", "r²SCAN single point, 13 runs (spin-polarised): from 19 s (22 atoms, 48 k-points) to 5.2 min (132 atoms, 8 k-points, cell with vacuum) on 16 vCPUs, summing to 22 min.", "r²SCAN single point with band energies, 4 runs (spin-polarised): from 16 s (22 atoms, 24 k-points, bands at 1 k-point) to 13 min (132 atoms, 8 k-points, bands at 17 k-points, cell with vacuum) on 16 vCPUs (AMD EPYC), summing to 27 min.", "r²SCAN single point with band energies (22 atoms, 18 k-points, bands at 1 k-point, spin-polarised): 35 s on 4 vCPUs (AMD EPYC).", "HSE06 single point with band energies (22 atoms, 18 k-points, bands at 4 k-points, spin-polarised): 64 s on 16 vCPUs (AMD EPYC).", "HSE06 single point, 3 runs (spin-polarised, cell with vacuum): from 1.9 min (44 atoms, 4 k-points) to 10 min (88 atoms, 4 k-points) on 16 vCPUs (AMD EPYC), summing to 16 min.", "Together these used 30 vCPU-hours.", "These runs were for 3 cuts of its faces together."]}}